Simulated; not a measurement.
{"formula": "SrCuSF", "space_group": "P4/nmm", "property": "point defect", "of": {"defect": "Cl on S's site"}, "method": {"name": "r²SCAN supercell at one k-point, searched from several starting structures in PBEsol, corrected for its size, and set against HSE06's band edges", "program": "VASP 6.6.1, with our DFT code for the band edges and the permittivity, and pydefect 0.10.1 for the correction", "known_error": "Twenty donors' levels were 0.15 eV from measured ones on average, but the seven deeper than 0.1 eV were 0.4 off and the worst 1.4; formation energies were 0.5 eV off for Schottky and Frenkel pairs, nearly all in halides, and a like calculation of neutral oxygen vacancies was 0.8 eV off."}, "notes": ["Charges from +1 to −1 were calculated, in a supercell of 64 atoms whose images lie 11.1 Å apart. There, at one mean-value k-point, away from Γ, VASP relaxed ten defect structures with PBEsol, and then, with r²SCAN, the best at each charge that the defect held. A relaxation stops, often at its first step in the second functional, once it is predicted to gain under 4 meV more in the first or 8 meV in the second, and that gain is counted. One that runs out of steps may have up to 50 meV left. The size correction (after Kumagai and Oba) uses a static permittivity of 10.9 to 13.3 by axis.", "The remaining notes are on the crystal's structure and ground state.", "r²SCAN puts Cu's and Ag's filled d levels too high, so such a compound's gap is typically 0.6 to 1.1 eV too narrow, and can close."], "caution": "Some of these results are doubtful; see the notes after them.", "values": {"host_band_gap_eV": 2.87, "stable_charges": [1, -1], "transition_levels": [{"charges": "+1/-1", "above_valence_band_eV": 2.23, "below_conduction_band_eV": 0.64}], "formation_energy_with_fermi_level_at_valence_band_top_eV": {"+1": 0.45, "0": 3.03, "-1": 4.91}, "formation_energy_with_fermi_level_in_mid_gap_eV": 1.88, "growth_for_these_energies": {"favours_the_defect": "most", "chemical_potentials_from_elements_at_0_K_eV": {"Cl": -2.27, "S": -0.67}, "in_equilibrium_with": ["elemental Cu", "solid SrClF from the Materials Project"]}, "capture_of_a_carrier": {"charge_before": -1, "captures": "hole", "zero_phonon_line_eV": 1.87, "relaxation_energy_eV": 0.7, "mean_phonon_energy_meV": 24, "huang_rhys_factor": 28.6, "classical_barrier_to_nonradiative_capture_eV": 0.5, "emission_peak_if_radiative_eV": 1.18, "emission_width_at_300_K_eV": 0.46}}, "structure": {"origin_choice": 2, "cell": {"a": 3.935, "c": 8.664}, "sites": [["Sr", "2c", 0.25, 0.25, 0.3308], ["Cu", "2a", 0.75, 0.25, 0], ["S", "2c", 0.25, 0.25, 0.8396], ["F", "2b", 0.75, 0.25, 0.5]], "relaxed_in": "r²SCAN", "starting_structure": "a calculated one from the Materials Project"}, "ground_state": {"method": "r²SCAN", "program": "our DFT code", "energy_above_hull_meV_per_atom": 0, "magnetic_order": "none"}, "notes_on_the_results": {"notes": ["Aligned by the mean electrostatic potential, HSE06's valence-band top lies 0.71 eV below r²SCAN's, and its conduction-band bottom 0.10 eV above r²SCAN's, whose gap is 2.06 eV with the supercell's settings. Unless it is said below, a deep level stays put while those edges move, so its depth changes by that edge's shift.", "The level (+1/−1) takes more than one electron at once (negative U), and there the charge 0 lies 0.36 eV higher.", "At a charge of +1, it has 4 Cu at 2.96 Å, 4 Sr at 3.10 Å and 4 F at 3.35 Å, where S had 4 Cu at 2.41 Å, 4 Sr at 3.15 Å and 4 F at 3.54 Å. At a charge of −1, it has 5 Sr at 2.83 to 3.25 Å, 4 F at 2.84 Å and 4 Cu at 3.13 to 3.19 Å, where S had 4 Cu at 2.41 Å and 4 Sr at 3.15 Å, and lies 1.1 Å off the site.", "At a charge of −1 the defect can capture a hole from the valence-band top, which frees 1.87 eV. The atoms then move, by 4.1 amu^½ Å in mass-weighted distance, and give 0.70 eV to phonons, so the emission peaks at 1.18 eV. Of that relaxation, 0.22 eV is the correction for the cell's size, mostly for the ions' polarisation beyond it. The motion and its forces are only those within the cell. By the forces that set off that motion, the phonons' mean energy is 24 meV, and so the Huang–Rhys factor is 29. That makes the band 0.31 eV wide at half its height in the cold, and 0.46 eV at 300 K. The two states' parabolas cross 0.50 eV up, which is the classical barrier to capture without light. Any error in HSE06's gap passes into these energies. This capture is at the level (0/−1), 1.87 eV above the valence-band top and 1.00 eV below the conduction-band bottom. That isn't among the levels above, since the state at a charge of 0 misses being stable by 0.36 eV where it comes nearest. In that state, with one unpaired electron and 59% of the atoms' spin on one Cl and four Cu, it has 4 Sr at 2.93 Å, 4 Cu at 2.94 to 2.98 Å and 4 F at 3.05 Å, where S had 4 Cu at 2.41 Å and 4 Sr at 3.15 Å, and lies 0.7 Å off the site. Stiff modes rule the phonons' mean energy, so the Huang–Rhys factor is a lower bound. In our tests in GaN, this method's emission peaks were 0.15 to 0.9 eV too low.", "Cl₂ and F₂ are taken as no richer than at 1000 K and 1 bar, and all else is at 0 K. The supercell's shape and volume were held, and the strain around this Cl reaches its images, so the formation energies may be too high or too low.", "Only the nearest neighbours are listed, so longer bonds may be left out. HSE06 often makes so wide a gap too narrow, by a few tenths of an eV or, in the widest, by over 2 eV, so levels may lie further from one edge or both than is given, and one just inside the true gap may be missed. The edges' error also passes into the formation energies of charged states, and of those with a shallow or localised carrier."]}, "run_times": {"this_property": ["Our DFT code, r²SCAN single point (8 atoms, 64 k-points): 7 s on 4 vCPUs (AMD EPYC).", "Our DFT code, HSE06 single point (8 atoms, 64 k-points): 14 s on 16 vCPUs (AMD EPYC).", "Our DFT code, r²SCAN single point with band energies (8 atoms, 128 k-points, bands at 4 k-points): 9 s on 4 vCPUs (AMD EPYC).", "Our DFT code, r²SCAN DFPT Γ-point phonons, permittivity and Born charges with their ground state (8 atoms, 100 k-points, further k-points of its own for the field's response): 30 s on 16 vCPUs (AMD EPYC).", "pydefect, finite-size charge corrections, 10 runs: 2 to 3 s each on 4 vCPUs, summing to 22 s.", "Its runs, timed or not, include those on the perfect crystal, and any on an element, but not those behind its hull of competing phases."]}}